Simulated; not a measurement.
{"formula": "LiLa2WO6", "space_group": "P2_1/c", "property": "a calculation that gave no result", "of": {"calculation": "magnetocrystalline anisotropy", "settings": {"functional": "r2SCAN", "self-consistent": false}}, "method": {"name": "magnetocrystalline anisotropy, for the crystal as relaxed in r²SCAN+U (U = 3 eV on W)", "program": "dft"}, "notes": ["The remaining notes are on the crystal's structure and ground state.", "The gap in r²SCAN+U may be too narrow, but a U on Mo or W can also open a gap in a crystal that is really a metal.", "The magnetic orders were compared without spin–orbit coupling, which is strong on W, and can change which is lowest.", "r²SCAN+U can choose the wrong magnetic order, or give one to a crystal that really has none.", "A U can give moments to a compound with one d electron that really has none, as it does the metal SrVO₃, and VO₂, whose ions really pair."], "caution": "The crystal's structure or ground state is in some doubt; see the notes after the results.", "structure": {"cell": {"a": 5.643, "b": 5.664, "c": 9.716, "beta": 125.35}, "sites": [["Li", "2a", 0, 0, 0], ["La", "4e", 0.2403, 0.0546, 0.7485], ["W", "2d", 0.5, 0, 0.5], ["O", "4e", 0.1705, 0.1884, 0.4583], ["O", "4e", 0.255, 0.718, 0.4472], ["O", "4e", 0.3488, 0.0158, 0.2586]], "relaxed_in": "r²SCAN+U (U = 3 eV on W)", "starting_structure": "a calculated one from the Alexandria database"}, "ground_state": {"method": "r²SCAN+U", "program": "dft", "energy_above_hull_meV_per_atom": 26, "magnetic_order": "antiferromagnetic"}, "notes_on_the_results": {"notes": ["The anisotropy is not settled, since second variation couldn't be solved, and self-consistent runs alone aren't made for an order of so low a symmetry. The finest k-mesh has 75 points, with a smearing of 0.05 eV.", "The remaining notes are on the crystal's structure and ground state.", "The lowest calculated mixture of competing phases rests on the fitted energy of W, with which that metal's compounds are usually off by 0.1 eV for each of its atoms, and seldom by over 0.3. Alloys and other metal-rich compounds of W are left out in r²SCAN+U, and one of them might lower the mixture."]}, "run_times": {"this_calculation": ["r²SCAN single point with force-theorem magnetic anisotropy, stopped by an error (20 atoms, 32 k-points, spin-polarised): 39 s on 16 vCPUs (Intel Xeon).", "r²SCAN single point, 2 runs (20 atoms, spin-polarised): 27 s (32 k-points) and 47 s (75 k-points) on 16 vCPUs (Intel Xeon).", "pymatgen, Ewald sums of magnetic dipoles: 1 s on 4 vCPUs (AMD EPYC).", "Together these used 30 vCPU-minutes."]}}